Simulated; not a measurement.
{"formula": "ScHf5Ir6", "space_group": "Immm", "property": "plasma frequency and Fermi velocity", "method": {"name": "r²SCAN", "program": "The DFT code and BoltzTraP2 26.3.1", "known_error": "In our tests on 28 metals, its plasma frequencies missed the measured ones by 13% in the median and were mostly too high, most of all in the magnets Fe and FeSn, at 1.7 and 2.6 times the measured."}, "notes": ["BoltzTraP2 interpolated the bands from 1151 irreducible k-points. The sums over the Fermi surface are at 300 K, without spin–orbit coupling. The plasma frequency is Drude's, unscreened. All electrons are taken to have one mean free path λ, which isn't calculated. Correlations that make electrons heavier are left out."], "values": {"plasma_frequency_eV": 4.32, "rms_fermi_velocity_1e5_m_per_s": 4.33, "resistivity_times_mean_free_path_1e-16_ohm_m2": 13.2, "lowest_plasma_frequency_eV": 3.61, "highest_plasma_frequency_eV": 5.42, "resistivity_times_mean_free_path_along_best_axis_1e-16_ohm_m2": 7.9, "resistivity_times_mean_free_path_along_worst_axis_1e-16_ohm_m2": 20.5}, "structure": {"cell": {"a": 4.401, "b": 7.2, "c": 13.046}, "sites": [["Sc", "2a", 0, 0, 0], ["Hf", "2d", 0.5, 0, 0.5], ["Hf", "4i", 0, 0, 0.3246], ["Hf", "4j", 0.5, 0, 0.1552], ["Ir", "4h", 0, 0.2295, 0.5], ["Ir", "8l", 0, 0.2619, 0.1679]], "relaxed_in": "r²SCAN", "starting_structure": "a calculated one from the Alexandria database"}, "ground_state": {"method": "r²SCAN", "program": "dft", "energy_above_hull_meV_per_atom": 72, "magnetic_order": "none"}, "notes_on_the_results": {"notes": ["The plasma frequency is 5.42 eV along b, 3.68 along a and 3.61 along c, with a root mean square of 4.32. On their own k-mesh, these sums have 0.66 states per eV and atom at the Fermi level.", "The resistivity times λ is 7.90 × 10⁻¹⁶ Ω m² along b, 19.3 along a and 20.5 along c, with a harmonic mean of 13.2."]}, "run_times": {"this_property": ["r²SCAN single point with band energies, 8 runs (12 atoms, 243 k-points): from 12 s (bands at 77 k-points) to 52 s (bands at 320 k-points) on 16 vCPUs (Intel Xeon), summing to 4.2 min.", "BoltzTraP2, band interpolation and Boltzmann transport, 4 runs (12 atoms): from 5 s (8 bands, 77 irreducible k-points) to 9 s (9 bands, 1,151 irreducible k-points) on 4 vCPUs (AMD EPYC), summing to 27 s.", "Together these used 69 vCPU-minutes."]}}